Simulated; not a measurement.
{"formula": "NaAg2US4", "space_group": "I-4m2", "property": "electric field gradients and quadrupole couplings", "method": {"name": "r²SCAN", "program": "dft", "known_error": "In our tests on 74 crystals, none a known magnet or with a U, 83 quadrupole couplings lay typically 10% from the measured ones, but small ones can be far off, and in four salts with nearly degenerate d orbitals Fe's Mössbauer splittings were mostly 1.6 to 3 times too large."}, "notes": ["The gradients are for atoms at rest. Vzz is the tensor's principal value of largest size. A coupling is the size of eQVzz/h, for the isotope's tabulated quadrupole moment Q (Stone, IAEA, INDC(NDS)-0833, 2021). A site's number counts its element's sites in the structure's order.", "Spin–orbit coupling is left out, which can move the gradients at and beside U. In our tests it moved some heavy elements' by next to nothing, and Bi's in Bi₂Se₃ by over half.", "The gradients are those of the magnetic state, whose order, uneven filling of the orbitals or slight distortion can give a site a gradient or an asymmetry that the structure's symmetry forbids. Where it makes a site's atoms differ, the largest is given. An NQR line leaves out the hyperfine field of that order, which would split it.", "The remaining notes are on the crystal's structure and ground state.", "A partly filled 5f shell has several states in r²SCAN, and a calculation can end in one that is up to 0.1 eV per atom above the lowest, with another gap and another ranking of the magnetic orders.", "The ground state's moments on uranium are the spins alone, without the orbital moments that spin–orbit coupling brings. The real moments on uranium, and their order, may be quite different, or they may vanish.", "r²SCAN puts the filled 5f levels of uranium too high and the empty ones too low, which can close a gap.", "r²SCAN can give a metal moments that are too large, or that the real one lacks, and can choose the wrong order."], "caution": "The crystal's structure or ground state is in some doubt; see the notes after the results.", "values": {"sites": {"Na": {"Vzz_1e21_V_per_m2": 0.35, "asymmetry": 0.0, "Vzz_axis": "along c (towards a neighbouring S)", "isotope": "23Na", "quadrupole_coupling_size_MHz": 0.88, "highest_NQR_line_MHz": 0.44}, "Ag1": {"Vzz_1e21_V_per_m2": 2.04, "asymmetry": 0.0}, "Ag2": {"Vzz_1e21_V_per_m2": 2.38, "asymmetry": 0.0}, "U": {"Vzz_1e21_V_per_m2": null}, "S1": {"Vzz_1e21_V_per_m2": 6.78, "asymmetry": 0.3, "isotope": "33S", "quadrupole_coupling_size_MHz": 11.4, "highest_NQR_line_MHz": 5.78}, "S2": {"Vzz_1e21_V_per_m2": 6.04, "asymmetry": 0.65, "isotope": "33S", "quadrupole_coupling_size_MHz": 10.1, "highest_NQR_line_MHz": 5.41}}}, "structure": {"cell": {"a": 5.416, "c": 11.267}, "sites": [["Na", "2a", 0, 0, 0], ["Ag", "2b", 0, 0, 0.5], ["Ag", "2c", 0, 0.5, 0.25], ["U", "2d", 0, 0.5, 0.75], ["S", "4e", 0, 0, 0.2472], ["S", "4f", 0, 0.5, 0.5235]], "relaxed_in": "r²SCAN", "starting_structure": "a calculated one from the Alexandria database"}, "ground_state": {"method": "r²SCAN", "program": "dft", "energy_above_hull_meV_per_atom": 26, "magnetic_order": "antiferromagnetic", "kind_of_order_is_decided_in_this_method": false}, "notes_on_the_results": {"notes": ["In 10²¹ V/m², Vzz comes out as −25.4 (asymmetry 0.00) at U. That isn't given as a value, since the f shell may be partly filled, and this calculation can't be relied on for which of its orbitals are filled.", "At Ag1, Ag2, S1 and S2, a coarser mesh of k-points may change the gradient by up to a quarter, or by 0.04 × 10²¹ V/m² where it is small.", "The remaining notes are on the crystal's structure and ground state.", "The magnetic order is undecided, since the lowest states are too close to rank with confidence.", "The ground state's bands, in r²SCAN, touch or overlap only slightly, and that functional can close a real gap.", "Spin–orbit coupling takes the ground state's density of states at the Fermi level from 0.08 to 0.13 per eV per atom."]}, "run_times": {"this_property": ["r²SCAN single point with electric field gradients, 2 runs (16 atoms, spin-polarised): 17 s (294 k-points) and 1.8 min (576 k-points) on 16 vCPUs."]}}